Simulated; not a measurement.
{"formula": "Rb2Co2PtS4", "space_group": "Fmmm", "property": "orbital make-up of the electronic states", "method": {"name": "r²SCAN, with Löwdin's projections of the states", "program": "our DFT code", "known_error": "In our tests on 61 crystals, our DFT code and VASP agreed within 0.05 eV on a centre and 1 point on a share nine times in ten, but another choice of orbitals often changes a share by 10 to 60% of itself, and typically moves a centre by 0.1 eV, or by 0.3 for an early metal's d and 0.7 for a metal's p."}, "notes": ["Our DFT code projects the states on free atoms' orbitals, made orthogonal by Löwdin's method, and our own script averages over energy, so counts and shares are approximate.", "A shell's centre is the mean energy of the middle 80% of its filled states, over all its element's atoms, and its marks are the means around their 10% and 90% points. Its count includes its share of the bonds, so a formally empty shell has one too.", "Energies are from the valence-band top, and states are counted down to −12 eV, or −17 for Rb 4p and S 3p. A shell may have gaps between its marks, so its centre is a mean and needn't be a level. Weight in a distant band can pull a mark far out, and the centre too.", "The shares of the highest filled and the lowest empty state are means over any states that are degenerate with them. Those within 0.3 eV can differ, since a flatter band nearby can outweigh that state.", "The rest of the states lies in shells that aren't named, such as most elements' outer s, or in no orbital, as between the atoms. Most metals' empty p shells aren't projected on, so their neighbours' counts and shares take in part of that weight.", "These states are calculated without spin–orbit coupling, which would split Pt 5d and Rb 4p.", "The remaining notes are on the crystal's structure and ground state.", "r²SCAN's large moments can open a gap in a chalcogenide or pnictide of Fe, Co or Ni that is really a metal, as FeSe is, though a real gap may also be over twice as wide.", "r²SCAN can choose the wrong magnetic order, or give one to a crystal that really has none."], "caution": "The crystal's structure or ground state is in some doubt; see the notes after the results.", "values": {"filled_shells": {"Rb 4p": {"electrons_per_atom": 6.0, "centre_eV": -11.94, "lower_mark_eV": -12.2, "upper_mark_eV": -11.8}, "Co 3d": {"electrons_per_atom": 7.7, "centre_eV": -1.95, "lower_mark_eV": -4.5, "upper_mark_eV": -0.5}, "Pt 5d": {"electrons_per_atom": 8.7, "centre_eV": -3.59, "lower_mark_eV": -6.1, "upper_mark_eV": -1.6}, "S 3p": {"electrons_per_atom": 4.7, "centre_eV": -4.03, "lower_mark_eV": -6.2, "upper_mark_eV": -1.5}}, "shares_within_0.3_eV_of_the_valence_band_top_percent": {"Co 3d": 66, "S 3p": 20, "Pt 5d": 9, "the rest": 5}, "shares_within_0.3_eV_of_the_conduction_band_bottom_percent": {"S 3p": 45, "Co 3d": 42, "Pt 5d": 3, "the rest": 10}, "shares_of_the_highest_filled_state_percent": {"Co 3d": 79, "S 3p": 11, "Pt 5d": 5, "the rest": 4}, "shares_of_the_lowest_empty_state_percent": {"Co 3d": 42, "S 3p": 37, "Pt 5d": 3, "the rest": 17}}, "structure": {"cell": {"a": 5.932, "b": 10.254, "c": 13.794}, "sites": [["Rb", "8i", 0, 0, 0.3384], ["Co", "8e", 0.25, 0.25, 0], ["Pt", "4a", 0, 0, 0], ["S", "16m", 0, 0.1758, 0.1087]], "relaxed_in": "r²SCAN", "starting_structure": "a calculated one from the Open Quantum Materials Database"}, "ground_state": {"method": "r²SCAN", "program": "our DFT code", "energy_above_hull_meV_per_atom": 46, "magnetic_order": "antiferromagnetic"}, "notes_on_the_results": {"notes": ["The highest energy at which Rb 4p holds most of the states is −11.72 eV, and the next band begins 4.70 eV above that.", "The remaining notes are on the crystal's structure and ground state.", "Against the structure on which the magnetic orders were first compared, the lowest one's relaxation strains the crystal by up to 2.3%."]}, "run_times": {"this_property": ["Our DFT code, r²SCAN single point with density of states (18 atoms, 80 k-points, 490-point k-mesh for the density of states, spin-polarised): 3.5 min on 16 vCPUs (Intel Xeon)."]}}